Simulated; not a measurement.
{"formula": "Ca2Rh2GaSn3", "space_group": "Cm", "property": "plasma frequency and Fermi velocity", "method": {"name": "r²SCAN", "program": "The DFT code and BoltzTraP2 26.3.1", "known_error": "In our tests on 28 metals, its plasma frequencies missed the measured ones by 13% in the median and were mostly too high, most of all in the magnets Fe and FeSn, at 1.7 and 2.6 times the measured."}, "notes": ["BoltzTraP2 interpolated the bands from 2461 irreducible k-points. The sums over the Fermi surface are at 300 K, without spin–orbit coupling. The plasma frequency is Drude's, unscreened. All electrons are taken to have one mean free path λ, which isn't calculated. Correlations that make electrons heavier are left out."], "structure": {"cell": {"a": 10.775, "b": 4.329, "c": 7.339, "beta": 90.08}, "sites": [["Ca", "2a", 0, 0, 0], ["Ca", "2a", 0.1333, 0, 0.5223], ["Rh", "2a", 0.2722, 0, 0.9961], ["Rh", "2a", 0.8503, 0, 0.5076], ["Ga", "2a", 0.7223, 0, 0.808], ["Sn", "2a", 0.4163, 0, 0.3001], ["Sn", "2a", 0.4213, 0, 0.7066], ["Sn", "2a", 0.7069, 0, 0.2013]], "relaxed_in": "r²SCAN", "starting_structure": "a calculated one from the Open Quantum Materials Database"}, "values": {"plasma_frequency_eV": 4.25, "rms_fermi_velocity_1e5_m_per_s": 6.12, "resistivity_times_mean_free_path_1e-16_ohm_m2": 17.5, "lowest_plasma_frequency_eV": 3.68, "highest_plasma_frequency_eV": 5.15, "resistivity_times_mean_free_path_along_best_axis_1e-16_ohm_m2": 12.6, "resistivity_times_mean_free_path_along_worst_axis_1e-16_ohm_m2": 22.4}, "ground_state": {"method": "r²SCAN", "program": "dft", "energy_above_hull_meV_per_atom": 23, "magnetic_order": "none"}, "notes_on_the_results": {"notes": ["The plasma frequency is 5.15 eV along b, 3.76 at 13° from the normal to the ab plane and 3.68 at 13° from a, with a root mean square of 4.25. On their own k-mesh, these sums have 0.40 states per eV and atom at the Fermi level.", "The resistivity times λ is 12.6 × 10⁻¹⁶ Ω m² along b, 21.0 at 6° from [101] and 22.4 at 28° from c, with a harmonic mean of 17.5."]}, "run_times": {"this_property": ["r²SCAN single point with band energies, 8 runs (8 atoms, 288 k-points): from 16 s (bands at 148 k-points) to 39 s (bands at 1,230 k-points) on 16 vCPUs (AMD EPYC), summing to 3.8 min.", "BoltzTraP2, band interpolation and Boltzmann transport, 4 runs (8 atoms, 6 bands): from 7 s (148 irreducible k-points) to 42 s (2,461 irreducible k-points) on 4 vCPUs (AMD EPYC), summing to 67 s.", "Together these used 65 vCPU-minutes."]}}